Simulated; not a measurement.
{"formula": "Ti6C2O", "space_group": "P4_2/mnm", "property": "dilute substitutional solute", "of": {"solute": "Sc", "on_the_site_of": "Ti"}, "method": {"name": "r²SCAN supercell, relaxed in a fixed cell and corrected for its strain", "program": "dft", "known_error": "In pure non-magnetic metals, plain r²SCAN missed 22 measured heats of solution by 0.13 eV on average and up to 0.5, 32 changes of volume by 0.6 Å³ and up to 3.8, with transition metals' the worst, and 18 bindings with a vacancy by 0.07 eV and up to 0.2, and all three heats at saturation were 0.3 to 0.7 eV too high; no compound was checked."}, "notes": ["One atom of Sc took the place of one of Ti in a supercell of 72 atoms that repeats every 10.0 Å, and the atoms were relaxed in the fixed cell. Each of two unlike sites was calculated.", "An element's sites are numbered in the order in which the structure lists them."], "values": {"replaces": "Ti", "site": ["Ti", "8j", 0.296, 0.296, 0.3355], "heat_of_solution_from_its_element_eV": 0.39, "chemical_potential_of_the_replaced_atom_for_that_heat_from_its_element_eV": -0.11, "heat_of_solution_at_saturation_eV": 1.06, "change_of_volume_Å3_per_solute_atom": 4.7}, "structure": {"cell": {"a": 4.987, "c": 9.24}, "sites": [["Ti", "4f", 0.2987, 0.2987, 0], ["Ti", "8j", 0.296, 0.296, 0.3355], ["C", "4e", 0, 0, 0.3311], ["O", "2a", 0, 0, 0]], "relaxed_in": "r²SCAN", "starting_structure": "a calculated one from the Open Quantum Materials Database"}, "ground_state": {"method": "r²SCAN", "program": "dft", "energy_above_hull_meV_per_atom": 4, "magnetic_order": "none"}, "notes_on_the_results": {"notes": ["Its heat of solution on Ti2 is 0.39 eV, counted from hcp Sc (space group P6_3/mmc, ferromagnetic in r²SCAN, unlike the real metal; the moments lower that metal by about 40 meV per Sc atom). That is for the growth of the host that favours the solute most, with a chemical potential, counted from the element at 0 K, of −0.11 eV for Ti, in equilibrium with solid Ti₃C₂ from Alexandria, solid Ti₃O from our own calculations and solid Ti₆C₃O₂ from Alexandria. The heat would be 0.41 eV on Ti1. At saturation the heat on Ti2 is 1.06 eV, with chemical potentials, counted from the elements at 0 K, of −0.58 eV for Sc and −0.03 eV for Ti, in equilibrium with solid Ti₃O from our own calculations, solid Sc₂O₃ from the Materials Project and solid Ti₆O from the Materials Project. That heat depends on how stable solid Ti₃O really is, for which only a predicted structure was used. The higher the heat at saturation, the less dissolves there. The other elements' sites weren't calculated, and may be cheaper.", "With the Sc on Ti2, relaxing moves the nearest atoms: 2 C by 0.08 Å outwards on average; 1 O by 0.05 Å outwards. The Sc ends 0.03 Å off the site, and as nearest neighbours has 1 O at 2.13 Å and 2 C at 2.17 to 2.19 Å. By the cell's stress and the host's bulk modulus, each atom of Sc would swell the crystal by 4.7 Å³, or 37% of a mean atom's volume. The Sc has next to no moment.", "On Ti1 the Sc would change the volume by +4.6 Å³, and has 1 O at 2.13 Å and 2 C at 2.22 Å.", "No site between the atoms was calculated. Each cell was relaxed again after the Sc had been pushed 0.3 Å off its place, so that no symmetry could hold it. That gained no more than 0.02 eV. A lower form may still have been missed. Zero-point motion and the entropy of vibrations are left out."]}, "run_times": {"this_property": ["Choice of a supercell: 2 s on 16 vCPUs (AMD EPYC).", "r²SCAN single point (18 atoms, 576 k-points): 24 s on 4 vCPUs (AMD EPYC 9R45).", "r²SCAN single point, 6 runs: from 18 s (18 atoms, 576 k-points) to 4.2 min (72 atoms, 144 k-points) on 16 vCPUs (Intel Xeon), summing to 11 min.", "r²SCAN relaxation in a fixed cell, 6 runs (72 atoms, 16 k-points): from 50 s (4 steps) to 2.0 min (5 steps) on 16 vCPUs (Intel Xeon), summing to 7.3 min.", "Together these used 5.0 vCPU-hours.", "Its runs, timed or not, include those on the perfect crystal, but not any shared ones behind its elements' energies and its competing phases."]}}